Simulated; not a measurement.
{"formula": "LiSr2Nb3O10", "space_group": "C2", "property": "refractive index and optical absorption", "method": {"name": "r²SCAN by independent particles, moved to HSE06's gap, without excitons, local fields, phonons or spin–orbit coupling", "program": "dft", "known_error": "In our tests on 54 crystals with direct gaps over 1.2 eV, it missed the refractive index measured below the gap by 3% on average, while Abbe numbers were about a quarter too high, and absorption near the edge was often only half the measured."}, "notes": ["The onsets share the error of HSE06's gap. In our tests on 25 oxides of early transition metals to which it gave 2 to 4 eV, HSE06 missed the measured gap, mostly an edge of absorption, by 0.4 eV on average, and was usually too wide.", "The remaining notes are on the crystal's structure and ground state.", "The gap in r²SCAN is typically 20 to 30% too narrow, by our tests."], "structure": {"cell": {"a": 5.556, "b": 5.557, "c": 14.14, "beta": 101.33}, "sites": [["Li", "2a", 0, 0, 0], ["Sr", "4c", 0.0802, 0.7516, 0.6604], ["Nb", "2b", 0, 0.2514, 0.5], ["Nb", "4c", 0.1575, 0.2503, 0.815], ["O", "4c", 0.0703, 0.2485, 0.6408], ["O", "4c", 0.1067, 1, 0.2133], ["O", "4c", 0.1082, 0.5, 0.2167], ["O", "4c", 0.221, 0.25, 0.9422], ["O", "4c", 0.2465, 0.9938, 0.4996]], "relaxed_in": "r²SCAN", "starting_structure": "a calculated one from the Materials Project"}, "values": {"refractive_index_at_long_wavelengths": 2.06, "electronic_permittivity": 4.26, "refractive_index_at_589_nm": 2.12, "refractive_index_at_589_nm_by_polarisation": {"along b": 2.11, "along a": 2.11, "perpendicular to the ab plane": 2.15}, "birefringence_at_long_wavelengths": 0.046, "birefringence_at_589_nm": 0.038, "abbe_number": 25, "onset_of_direct_absorption_at_1_per_μm_eV": 3.99, "onset_above_band_gap_eV": 1.03, "onset_of_direct_absorption_at_10_per_μm_eV": 4.51, "direct_absorption_at_589_nm_per_μm": 0, "efficiency_of_an_ideal_solar_cell_0.5_μm_thick_by_direct_absorption_percent": 0.0}, "ground_state": {"method": "r²SCAN", "program": "dft", "energy_above_hull_meV_per_atom": 38, "magnetic_order": "none"}, "notes_on_the_results": {"notes": ["Every transition is moved up by 0.98 eV, which makes the least direct gap 3.42 eV, as in HSE06. The band gap in HSE06 is 2.96 eV, and without phonons nothing is absorbed between the two.", "The transition across r²SCAN's least direct gap, at Γ, is forbidden or nearly so: its Kane energy 2|p|²/m is under 0.01 eV. The first transition at that point whose mean Kane energy is 1 eV or more lies 0.83 eV higher.", "Direct absorption that is under 1 per μm, but can still matter in a thick piece, begins at the least direct gap of 3.42 eV.", "Some polarisation reaches 1 per μm at 3.97 eV, and at 5.16 eV all of them do, a spread of 1.20 eV. The first polarisation lies along a and the last perpendicular to the ab plane, 90° apart.", "Up to 10 eV, the mean ε₂, smoothed by 0.1 eV, has peaks of 6.6 at 6.5 eV and 4.7 at 9.1 eV.", "Sunlight (AM1.5G) offers 2.1 mA/cm² above the band gap of 2.96 eV, of which a film 500 nm thick on a mirror, with no reflection at its front, absorbs 0.0 by direct transitions. With only the radiative loss of a perfect absorber with that gap, a film's efficiency would be 0.0%. With so indirect a gap a real film also absorbs with a phonon's help, as silicon does, and could be far more efficient.", "The remaining notes are on the crystal's structure and ground state.", "The crystal's structure is within 0.1 Å of space group I-4m2."]}, "run_times": {"this_property": ["HSE06 single point with band energies (16 atoms, 48 k-points, bands at 5 k-points): 44 s on 16 vCPUs (Intel Xeon Platinum 8488C).", "r²SCAN single point with independent-particle optics (16 atoms, 100 k-points, 133 bands, k·p interpolation between the k-points): 2.7 min on 4 vCPUs (Intel Xeon).", "r²SCAN single point with independent-particle optics (16 atoms, 100 k-points, 1 k-point for the optics, 48 empty bands): 69 s on 4 vCPUs (Intel Xeon).", "Together these used 27 vCPU-minutes."]}}